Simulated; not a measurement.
{"formula": "Li3NbO4", "space_group": "I-43m", "property": "second-order optical susceptibility", "method": {"name": "r²SCAN perturbation theory to third order, for the electrons at low frequency with the ions held", "program": "The DFT code, with our own scripts for the figures over directions", "known_error": "In our tests on 17 crystals with gaps over 1.5 eV in r²SCAN, a main entry was typically 15% from the one measured with infrared light and at worst 3 times it, in NaNO₂, and small entries were far rougher."}, "notes": ["The response has local fields but no excitons, and keeps r²SCAN's own gap, which is about 4.5 eV on its k-mesh, though a mesh can miss the band edges.", "d is half of χ⁽²⁾, in Voigt's notation with x, y and z along a, b and c. Symmetry, and Kleinman's at low frequency, gives the entries that aren't listed, and all change sign in the inverted crystal.", "A powder's d is Kurtz and Perry's root mean square over orientations, which ignores phase matching. The largest d is a size, without its sign.", "A direction in square brackets is a lattice vector's.", "The remaining notes are on the crystal's structure and ground state.", "In a wide-gap oxide of Ti, V, Nb, Ta, Mo or W, the gap in r²SCAN is typically 0 to 15% below the measured edge of absorption, by our tests."], "values": {"powder_d_pm_per_V": 0.55, "largest_d_with_pump_and_harmonic_polarised_alike_pm_per_V": 0.75, "light_polarised_for_that_d": "along [111]", "d_pm_per_V": {"d14": 0.65}, "refractive_index": 1.922, "miller_ratio_pm_per_V": 0.028}, "structure": {"cell": {"a": 8.397}, "sites": [["Li", "24g", 0.121, 0.121, 0.3938], ["Nb", "8c", 0.3594, 0.3594, 0.3594], ["O", "8c", 0.1134, 0.1134, 0.1134], ["O", "24g", 0.1229, 0.1229, 0.6373]], "relaxed_in": "r²SCAN", "starting_structure": "a measured one from the Crystallography Open Database"}, "ground_state": {"method": "r²SCAN", "program": "dft", "energy_above_hull_meV_per_atom": 0, "magnetic_order": "none"}, "notes_on_the_results": {"notes": ["Miller's ratio is the powder's d over the cube of the mean linear susceptibility. The run bounds its own numerical error at 0.02 pm/V in an entry of d."]}, "run_times": {"this_property": ["r²SCAN DFPT Raman tensors and χ⁽²⁾ with their ground state (32 atoms, 3×3×3 k-mesh): 17 min on 16 vCPUs (AMD EPYC)."]}}